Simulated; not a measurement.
{"formula": "Sc2Zn2Ga", "space_group": "P4/mbm", "property": "electric field gradients and quadrupole couplings", "method": {"name": "r²SCAN", "program": "dft", "known_error": "In our tests on 74 crystals, 83 quadrupole couplings of various elements lay typically 10% from the measured ones, and within 25% four times in five, though small ones can be far off."}, "notes": ["The gradients are for atoms at rest. Vzz is the tensor's principal value of largest size. A coupling is the size of eQVzz/h, for the isotope's tabulated quadrupole moment Q (Stone, IAEA, INDC(NDS)-0833, 2021)."], "caution": "Some of these results are doubtful; see the notes after them.", "structure": {"cell": {"a": 6.568, "c": 4.205}, "sites": [["Sc", "4g", 0.171, 0.671, 0], ["Zn", "4h", 0.3695, 0.8695, 0.5], ["Ga", "2b", 0, 0, 0.5]], "relaxed_in": "r²SCAN", "starting_structure": "a calculated one from the Alexandria database"}, "values": {"sites": {"Sc": {"Vzz_1e21_V_per_m2": -3.79, "asymmetry": 0.22, "isotope": "45Sc", "quadrupole_coupling_size_MHz": 20.2, "highest_NQR_line_MHz": 4.3}, "Zn": {"Vzz_1e21_V_per_m2": -5.19, "asymmetry": 0.41, "isotope": "67Zn", "quadrupole_coupling_size_MHz": 15.3, "highest_NQR_line_MHz": 4.45}, "Ga": {"Vzz_1e21_V_per_m2": 0.68, "asymmetry": 0.0, "Vzz_axis": "along c", "isotope": "69Ga", "quadrupole_coupling_size_MHz": 2.8, "highest_NQR_line_MHz": 1.4}}}, "ground_state": {"method": "r²SCAN", "program": "dft", "energy_above_hull_meV_per_atom": 82, "magnetic_order": "none"}, "notes_on_the_results": {"notes": ["By Löwdin's projections, Ga's p orbital along the axis of Vzz holds 1.07 electrons, and the two across it 1.10 each on average. These counts move charge from anions to cations, so they compare only between sites with like neighbours, and to about 0.03 electron. In our tests an imbalance of under 0.2 electron followed the gradient poorly.", "At Sc and Zn, a coarser mesh of k-points may change the gradient by up to a quarter, or by 0.04 × 10²¹ V/m² where it is small."]}, "run_times": {"this_property": ["r²SCAN single point with electric field gradients (10 atoms, 2,106 k-points): 23 s on 16 vCPUs (Intel Xeon).", "r²SCAN single point with electric field gradients (10 atoms, 980 k-points): 55 s on 4 vCPUs (Intel Xeon).", "r²SCAN single point (10 atoms, 504 k-points): 46 s on 4 vCPUs (Intel Xeon).", "Together these used 13 vCPU-minutes."]}}